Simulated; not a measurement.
{"formula": "In2Se", "space_group": "Cmcm", "property": "orbital make-up of the electronic states", "method": {"name": "r²SCAN+rVV10, with Löwdin's projections of the states", "program": "our DFT code", "known_error": "In our tests on 61 crystals, our DFT code and VASP agreed within 0.05 eV on a centre and 1 point on a share nine times in ten, but another choice of orbitals often changes a share by 10 to 60% of itself, and typically moves a centre by 0.1 eV, or by 0.3 for an early metal's d and 0.7 for a metal's p."}, "notes": ["Our DFT code projects the states on free atoms' orbitals, made orthogonal by Löwdin's method, and our own script averages over energy, so counts and shares are approximate.", "A shell's centre is the mean energy of the middle 80% of its filled states, over all its element's atoms, and its marks are the means around their 10% and 90% points. Its count includes its share of the bonds, so a formally empty shell has one too.", "Energies are from the Fermi level, and states are counted down to −17 eV. A shell may have gaps between its marks, so its centre is a mean and needn't be a level. Weight in a distant band can pull a mark far out, and the centre too.", "Densities of states are of both spins, and are converged to about 5%, except beside narrow peaks and in dips. Those at the Fermi level are averaged over about 0.1 eV, so beside a steep edge they take in its tail.", "The rest of the states lies in shells that aren't named, such as most elements' outer s, or in no orbital, as between the atoms.", "These states are calculated without spin–orbit coupling, which would split In 5p and Se 4p."], "values": {"filled_shells": {"In 5s": {"electrons_per_atom": 1.3, "centre_eV": -4.8, "lower_mark_eV": -7.8, "upper_mark_eV": -0.9}, "In 5p": {"electrons_per_atom": 1.6, "centre_eV": null, "lower_mark_eV": null, "upper_mark_eV": -0.7}, "Se 4p": {"electrons_per_atom": 4.5, "centre_eV": -3.47, "lower_mark_eV": -6.2, "upper_mark_eV": -1.3}}, "states_at_the_fermi_level_per_eV_per_atom": 0.21, "mean_states_per_eV_per_atom_in_ranges_from_the_fermi_level": {"−1.5 to 0 eV": 0.37, "−0.3 to 0 eV": 0.24, "0 to 0.3 eV": 0.18, "0 to 1.5 eV": 0.28}, "shares_at_the_fermi_level_percent": {"In 5p": 43, "In 5s": 30, "Se 4p": 22, "the rest": 4}, "states_at_the_fermi_level_per_eV_per_atom_of_its_element": {"In 5s": 0.096, "In 5p": 0.14, "Se 4p": 0.14}}, "structure": {"cell": {"a": 4.102, "b": 12.685, "c": 6.046}, "sites": [["In", "4c", 0, 0.0151, 0.25], ["In", "4c", 0, 0.3334, 0.25], ["Se", "4c", 0, 0.6768, 0.25]], "relaxed_in": "r²SCAN+rVV10", "starting_structure": "a calculated one from the Alexandria database"}, "ground_state": {"method": "r²SCAN+rVV10", "program": "our DFT code", "energy_above_hull_meV_per_atom": 35, "magnetic_order": "none"}, "notes_on_the_results": {"notes": ["Part of In 5p lies far down, among the s bands, which pull its lower mark down to −11.4 eV, and can pull its centre too, which comes out at −4.03 eV, so neither is given as a value.", "Within 1.5 eV of the Fermi level the density of states, per eV and atom and averaged over about 0.1 eV, is highest (0.57) at −0.65 eV. It stays above half of that from −1.28 to −0.28 eV. Within 1.5 eV of the Fermi level it is lowest (0.17) at +0.20 eV."]}, "run_times": {"this_property": ["Our DFT code, r²SCAN+rVV10 single point with density of states (6 atoms, 486 k-points, 3,179-point k-mesh for the density of states): 24 s on 16 vCPUs (AMD EPYC)."]}}